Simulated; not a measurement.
{"formula": "CoTiRuO6", "space_group": "P-31c", "property": "magnetic ground state among collinear orders", "method": {"name": "r²SCAN+U (U = 2.3 eV on Co and 1.4 eV on Ti)", "program": "dft", "known_error": "On oxides and halides with a U in our tests, it told rightly whether a magnet has a net moment or is an antiferromagnet in 158 of 184, missed measured ordered moments by 0.3 μB on average, and gave an order to 10 of 11 that really have none. Its competing phases and elements may have used any of our builds. Put on one zero, their energies agreed within 0.13 meV per atom in nine of ten, but about one magnetic run in fifty ended in another state."}, "notes": ["The moments are spins alone, and a site's is that within a sphere whose radius is about 0.4 of its atom's shortest bond. That holds only a third to three quarters of a 4d or 5d ion's spin."], "caution": "Some of these results are doubtful; see the notes after them.", "structure": {"cell": {"a": 4.99, "c": 8.684}, "sites": [["Co", "2b", 0, 0, 0], ["Ti", "2c", "1/3", "2/3", 0.25], ["Ru", "2d", "2/3", "1/3", 0.25], ["O", "12i", 0.0043, 0.3495, 0.6294]], "relaxed_in": "r²SCAN+U (U = 2.3 eV on Co and 1.4 eV on Ti)", "starting_structure": "a calculated one from the Alexandria database"}, "values": {"magnetic_order": "ferrimagnetic", "kind_of_order_is_decided_in_this_method": true, "net_moment_μB_per_formula_unit": 1.0, "magnetisation_T": 0.12, "site_moments_μB": {"Co": 2.61, "Ru": -1.14, "O": -0.03}, "spin_polarisation_at_fermi_level_percent": -100, "whole_band_gap_of_the_insulating_spin_eV": 0.86, "list_of_orders": [{"order": "the ground state's order (spins opposed in all of the Co–Ru pairs at 3.62 Å, none of the Co–Co pairs at 5.00 Å and none of the Ru–Ru pairs at 5.24 Å)", "energy_meV_per_magnetic_atom": -111}, {"order": "spins opposed in 2/3 of the Co–Ru pairs at 3.62 Å, 2/3 of the Co–Co pairs at 5.00 Å and 2/3 of the Ru–Ru pairs at 5.24 Å", "energy_meV_per_magnetic_atom": -65}, {"order": "spins opposed in half of the Co–Ru pairs at 3.62 Å, none of the Co–Co pairs at 5.00 Å and none of the Ru–Ru pairs at 5.24 Å", "energy_meV_per_magnetic_atom": -54}, {"order": "parallel spins", "energy_meV_per_magnetic_atom": 0}]}, "ground_state": {"method": "r²SCAN+U", "program": "dft", "energy_above_hull_meV_per_atom": 95}, "notes_on_the_results": {"notes": ["By their coarse meshes of k-points, the list's energies can be several meV off.", "The polarisation is averaged over about 0.1 eV, and is negative since it favours the minority spin.", "Spins are opposed in all of the Co–Ru pairs at 3.61 Å and in none of the Co–Co pairs at 4.34 Å.", "This is the lowest state found from ten collinear starts. The list's distances and energies, per Co or Ru atom, are from rougher runs with fewer k-points, on the structure relaxed from parallel spins. With the two compared states relaxed and with the full k-points, this state lies 116 meV per Co or Ru atom below parallel spins. The list leaves out further states, from −41 up.", "The Co and Ru ions lie on a symmetry axis and, by a rough count from the net moment, may have their d level partly filled, and no run started from a Jahn–Teller distortion that alternates from ion to ion. So r²SCAN+U could have missed a gap that needs such a distortion, or an order of the orbitals or charges.", "The electrons with a U may settle in several states, and this is the lowest that a search found in this cell.", "It is a half-metal, with its gap in the majority spin.", "The crystal comes out as a metal with its U, which suits insulators: a U favours moments, and an order of charges or orbitals that would open a gap can be missed.", "The ground state leaves out spin–orbit coupling, which is strong on Ru, and can change or remove the moments, and with them the order and any gap."]}}